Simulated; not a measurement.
{"material": "A free film of body-centred tetragonal (P4₂/mnm) GaN with (100) faces, 6 layers of cations thick, in a 2×1 cell, at its crystal's own lattice, with 4 × (H2O taken up) on each face of the cell", "series": ["A free film of body-centred tetragonal (P4₂/mnm) GaN with (100) faces, 6 layers of cations thick, in a 2×1 cell, at its crystal's own lattice, with n × (H2O taken up) on each face of the cell. What changes is the number n.", "A free film of body-centred tetragonal (P4₂/mnm) GaN with (100) faces, 6 layers of cations thick, in a 2×1 cell, at its crystal's own lattice, with both faces ended alike. What changes is the ending.", "A free film of a compound in the phase body-centred tetragonal (P4₂/mnm) with (100) faces, 6 layers of cations thick, in a 2×1 cell, at its crystal's own lattice, with 4 × (H2O taken up) on each face of the cell. What changes is the compound."], "method": "Plane-wave PAW DFT in VASP 6.6.1, with static nuclei and a 600 eV cutoff, on a neutral periodic film of Ga24N24H16O8 with 14 Å of vacuum and a dipole correction. It was cut from the crystal's r²SCAN+rVV10 structure (indexed on a cell of 5.469, 5.469 and 3.188 Å at 90.0°, 90.0° and 90.0°), with a face of 6.375 × 5.469 Å at 90.0°. Energies are on a 3×2 k-mesh that is shifted off Γ. Levels are on a 3×4 one with Γ, which can miss a band's edge, and so are HSE06's energies, as differences from r²SCAN+rVV10's. One-shot HSE06 is HSE06's energy and levels on r²SCAN+rVV10's orbitals, without self-consistency. There is no vibrational energy, substrate or electrode. The learned potential PET-MAD, with an electrostatic term of ours, relaxed 1328 arrangements of a face on 2 cuts of the crystal, with the inside held, and then 64 whole films. With its steps, r²SCAN+rVV10 relaxed 3 structures, and this is the lowest that keeps the phase. The others ended +0.04 and +0.05 eV from it. No larger cell was searched, and no other phase unless the film fell into it. Its cations were cut only as they can be in the face's smallest cell. Every atom was free, with no symmetry. The other functionals' values are single points on that structure and on its crystal's. By our own marks, a film keeps its phase if at most a twentieth of its middle layers' bonds break, as few are new, and as vectors they lie within 0.35 Å of the crystal's on average. A bond that moves by over 1.2 Å counts as broken.", "known_errors": ["r²SCAN+rVV10's adsorption energies of water, with no vibrations, against 10 heats measured on oxides' powders: 39% off on average (our mark is 25%), and 10 are too large in size; the changes between them are 59% off (mark 50%), and 26 of 33 go the right way. This missed our marks.", "r²SCAN+rVV10's adsorption energies of water and ammonia, with no vibrations, against 6 from thermal desorption off single faces of TiO2 and MgO: 24% off on average (our mark is 25%), and 5 are too large in size; the changes between them are 40% off (mark 50%), and 6 of 6 go the right way. This met our marks.", "r²SCAN+rVV10's surface energies with water, against 7 measured on powders: 62% off on average (our mark is 25%), and 0 are too large in size; the changes between them are 92% off (mark 50%), and 13 of 17 go the right way. This missed our marks.", "The crystals' ionisation energies in HSE06, one-shot or self-consistent, against 9 from photoemission on oxides and GaN: 7% off on average (our mark is 10%), and 3 are too large in size; the changes between them are 71% off (mark 50%), and 24 of 27 go the right way. This missed our marks.", "A search with twice the effort, from another seed, found a lower form, by over 0.02 J/m², in 3 of 34 films with an ending or moved ions that keep their phase. The largest gain was 0.09 J/m², or 8% of their mean surface energy.", "The records give the forms so found, but a film with no such start may have missed as much.", "With hydrogen on the faces, the levels depend on which of several nearly tied arrangements is lowest. In 33 of our first 94 watered films with several forms, those within 0.1 eV of each other differed by over 0.5 eV in the vacuum's step, and by up to 1.9 eV, or 30% of an ionisation energy.", "In PBEsol, Quantum ESPRESSO's energies for each area differ from VASP's by 1.1% on average, in 82 of our bare films.", "On average over the 22 of our bare GaN films that had both, one-shot HSE06 differs from self-consistent HSE06 by 0.2% in the energy for each area, +0.15 eV (+2.4%) in the ionisation energy and -0.00 eV (-0.1%) in the gap."], "thickness_at_the_crystal's_density_nm": 1.64, "r²SCAN+rVV10_phase": "Of the 48 bonds that its middle has as cut, it has broken 0, and it has made 0 new. As vectors they lie 0.02 Å from the crystal's. The coordination there is 4.0. So it keeps its phase.", "energies": {"about": "The film's energy over that of its crystal and the gases, for the area of its two faces, so it's their mean. The cell takes up 8 H2O, as free molecules at 0 K.", "surface_energy_J_per_m2": {"r²SCAN+rVV10": -1.5, "r²SCAN": -1.435, "PBEsol": -1.268, "LDA": -1.8, "one-shot HSE06": -1.116}, "the_compound's_usual_phase": "wurtzite (P6₃mc)", "the_film's_energy_over_that_phase's_crystal_and_the_gases_meV_per_cation": {"r²SCAN+rVV10": -146.1, "r²SCAN": -147.4, "PBEsol": -115.8, "LDA": -201.5, "one-shot HSE06": -98.3}, "its_own_crystal's_part_of_that_meV_per_cation": {"r²SCAN+rVV10": 125.9, "r²SCAN": 112.8, "PBEsol": 114.1, "LDA": 124.9, "one-shot HSE06": 104.0}, "coverage": "11.47 × (H2O taken up) per nm²", "energy_of_the_change_from_the_bare_film_eV": {"for": "each (H2O taken up)", "r²SCAN+rVV10": -1.626, "r²SCAN": -1.485, "PBEsol": -1.349, "LDA": -1.702, "one-shot HSE06": -1.261, "methods_agree_on_the_sign": "yes"}}, "r²SCAN+rVV10_stress": {"about": "The film's stress beyond its crystal's, as the mean of its two faces. It's positive where a face would shrink, and x is along the cell's first axis.", "surface_stress_N_per_m": {"xx": -2.14, "yy": -1.47, "xy": 0.08}}, "levels_eV": {"the_top's_vacuum_over_the_bottom's": {"r²SCAN+rVV10": 0.0, "r²SCAN": 0.0, "PBEsol": 0.0, "LDA": 0.0}, "about_the_edges": "Against the vacuum beside each face. The film's own edges are its last filled and first empty levels, wherever in the film they lie. The crystal's edges are those of the bulk, placed by the mean potential at the middle layers' cations, so they leave out surface states and confinement.", "the_film's_own_edges": {"r²SCAN+rVV10": {"top": {"ionisation_energy": 4.52, "electron_affinity": 2.17}, "bottom": {"ionisation_energy": 4.52, "electron_affinity": 2.17}, "gap": 2.35}, "one-shot HSE06": {"top": {"ionisation_energy": 5.07, "electron_affinity": 1.86}, "bottom": {"ionisation_energy": 5.07, "electron_affinity": 1.86}, "gap": 3.21}}, "the_crystal's_edges": {"r²SCAN+rVV10": {"top": {"ionisation_energy": 4.42, "electron_affinity": 2.15}, "bottom": {"ionisation_energy": 4.42, "electron_affinity": 2.15}, "gap": 2.28}, "one-shot HSE06": {"top": {"ionisation_energy": 4.96, "electron_affinity": 1.82}, "bottom": {"ionisation_energy": 4.96, "electron_affinity": 1.81}, "gap": 3.15}}, "change_in_the_crystal's_ionisation_energy_from_the_bare_film_as_the_faces'_mean": {"r²SCAN+rVV10": -1.52, "one-shot HSE06": -1.52, "methods_agree_on_the_sign": "yes"}}, "r²SCAN+rVV10_structure": {"about": "Coordinations are Hoppe's effective ones, with their weighted bond lengths. An anion's charge is Bader's, with its hydrogens'. A face's anions are those down to 1.2 Å under its outer layer of cations.", "space_group_within_0.05_A": "P-1", "its_cut_leaves_two_like_faces": true, "the_crystal": {"coordination": 4.0, "bond_A": 1.946, "bader_charge_e": 1.63, "anions": ["8 N on 4 cations at 1.95 Å, -1.63 e"]}, "layers_of_cations_from_the_top": {"coordination": [4.1, 3.9, 4.0, 4.0, 3.9, 4.1], "bond_A": [1.915, 1.942, 1.944, 1.944, 1.942, 1.915], "bader_charge_e": [1.79, 1.64, 1.63, 1.63, 1.64, 1.79]}, "spacings_between_them_A": [2.734, 2.713, 2.723, 2.713, 2.735], "their_changes_from_the_crystal's_percent": [0.0, -0.8, -0.4, -0.8, 0.0], "each_face's_anions_and_any_foreign_ones_inside": {"top": ["2 N on 4 cations at 1.94 Å, -1.62 e", "2 NH3 on 1 cation at 2.33 Å, +0.04 e", "2 O on 3 cations at 1.88 Å, -1.32 e", "2 OH on 1 cation at 1.88 Å, -0.69 e"], "bottom": ["2 N on 4 cations at 1.94 Å, -1.62 e", "2 NH3 on 1 cation at 2.33 Å, +0.04 e", "2 O on 3 cations at 1.88 Å, -1.32 e", "2 OH on 1 cation at 1.88 Å, -0.69 e"]}, "cell_A": [[6.375, 0.0, 0.0], [0.0, 5.469, 0.0], [0.0, 0.0, 32.9]], "fractional_positions": {"H": "0.1374 0.8097 0.7870; 0.6374 0.8097 0.7870; 0.6231 0.3190 0.7824; 0.1230 0.3190 0.7824; 0.4032 0.4675 0.7760; 0.9031 0.4675 0.7760; 0.4085 0.1596 0.7753; 0.9084 0.1596 0.7753; 0.5914 0.8407 0.2246; 0.0914 0.8407 0.2246; 0.5967 0.5327 0.2240; 0.0968 0.5327 0.2240; 0.3768 0.6812 0.2176; 0.8768 0.6811 0.2176; 0.8627 0.1906 0.2130; 0.3627 0.1906 0.2130", "O": "0.2747 0.8017 0.7746; 0.7747 0.8018 0.7746; 0.2487 0.1369 0.7032; 0.7487 0.1369 0.7032; 0.7513 0.8637 0.2967; 0.2513 0.8637 0.2967; 0.7253 0.1988 0.2254; 0.2253 0.1987 0.2254", "N": "0.4855 0.3157 0.7671; 0.9855 0.3158 0.7671; 0.9999 0.6697 0.6961; 0.4999 0.6697 0.6961; 0.9993 0.3193 0.6349; 0.4993 0.3193 0.6349; 0.2498 0.8180 0.6134; 0.7498 0.8180 0.6134; 0.7498 0.1821 0.5524; 0.2498 0.1821 0.5524; 0.9999 0.6822 0.5305; 0.4999 0.6822 0.5305; 0.0002 0.3185 0.4695; 0.5002 0.3185 0.4695; 0.7503 0.8187 0.4476; 0.2503 0.8187 0.4476; 0.2503 0.1828 0.3866; 0.7503 0.1828 0.3866; 0.0008 0.6815 0.3651; 0.5008 0.6815 0.3651; 0.5002 0.3310 0.3039; 0.0002 0.3310 0.3039; 0.5144 0.6845 0.2329; 0.0144 0.6845 0.2329", "Ga": "0.2497 0.8053 0.7178; 0.7497 0.8053 0.7178; 0.9992 0.3131 0.6962; 0.4992 0.3131 0.6962; 0.9998 0.6752 0.6349; 0.4998 0.6752 0.6349; 0.7494 0.1794 0.6128; 0.2494 0.1794 0.6128; 0.2499 0.8213 0.5530; 0.7499 0.8213 0.5530; 0.9998 0.3205 0.5297; 0.4998 0.3205 0.5297; 0.5003 0.6802 0.4703; 0.0003 0.6802 0.4703; 0.2502 0.1795 0.4470; 0.7502 0.1795 0.4470; 0.2507 0.8214 0.3872; 0.7507 0.8214 0.3872; 0.0002 0.3256 0.3651; 0.5002 0.3256 0.3651; 0.0008 0.6876 0.3038; 0.5008 0.6876 0.3038; 0.7503 0.1954 0.2822; 0.2503 0.1954 0.2822"}}, "run_times": ["a crystal's r²SCAN+rVV10 relaxation in VASP, with steps from PET-MAD (8 atoms): 533 s on 16 vCPUs (AMD EPYC).", "a search of the faces with the learned potential PET-MAD, 7 runs (24 to 72 atoms): 68 to 1,350 s each on 16 vCPUs (AMD EPYC, Intel Xeon).", "a film's r²SCAN+rVV10 relaxation in VASP, with steps from PET-MAD (24 atoms): 575 s on 16 vCPUs (Intel Xeon).", "a film's r²SCAN+rVV10 relaxation in VASP, with steps from PET-MAD, 4 runs (72 atoms): 880 to 2,249 s each on 32 vCPUs (AMD EPYC, Intel Xeon).", "relaxations with the learned potential PET-MAD, 3 runs (24 to 72 atoms): 18 to 47 s each on 8 vCPUs (AMD EPYC, Intel Xeon).", "a film's single points in VASP, in r²SCAN+rVV10, r²SCAN, PBEsol and the LDA, with Bader's charges by critic2 (72 atoms): 1,687 s on 32 vCPUs (AMD EPYC).", "a film's one-shot HSE06 single point in VASP, after one in r²SCAN+rVV10 (72 atoms): 1,636 s on 32 vCPUs (Intel Xeon).", "a crystal's single points in VASP, in r²SCAN+rVV10, r²SCAN, PBEsol and the LDA, with Bader's charges by critic2, 2 runs (8 to 16 atoms): 336 to 393 s each on 16 vCPUs (AMD EPYC).", "a crystal's one-shot HSE06 single point in VASP, after one in r²SCAN+rVV10, 3 runs (8 to 16 atoms): 201 to 620 s each on 16 vCPUs (AMD EPYC, Intel Xeon).", "a crystal's r²SCAN+rVV10 relaxation in VASP, with steps from PET-MAD (4 atoms): 391 s on 8 vCPUs (AMD EPYC).", "a crystal's single points in VASP, in r²SCAN+rVV10, r²SCAN, PBEsol and the LDA, with Bader's charges by critic2, 2 runs (4 to 8 atoms): 286 to 343 s each on 8 vCPUs (AMD EPYC).", "a crystal's one-shot HSE06 single point in VASP, after one in r²SCAN+rVV10 (4 atoms): 320 s on 8 vCPUs (AMD EPYC).", "a film's single points in VASP, in r²SCAN+rVV10, r²SCAN, PBEsol and the LDA, with Bader's charges by critic2 (24 atoms): 544 s on 16 vCPUs (Intel Xeon).", "a film's one-shot HSE06 single point in VASP, after one in r²SCAN+rVV10 (24 atoms): 731 s on 16 vCPUs (Intel Xeon).", "a molecule's r²SCAN+rVV10 relaxation in VASP, and its single points in the other functionals (3 atoms): 457 s on 16 vCPUs (AMD EPYC)."]}